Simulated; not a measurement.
{"subject": "Segregation of S in place of Si to the (111) twin boundary of NiSi (MnP type)", "series": ["Guests in place of Si at the (111) twin boundary of NiSi (MnP type), in which the guest changes", "S in place of Si at the grain boundaries of NiSi (MnP type), in which the boundary changes"], "method": "Plane-wave PAW r²SCAN, at a cutoff of 480 eV, with no spin–orbit coupling, zero-point energy or entropy. The periodic cell has 240 sites and one guest for every 1.14 nm² of the boundary, 10.1 Å from its images. Its size is fixed, and its second boundary, whose atoms are held, is 12.7 Å away. The learned potential PET-MAD proposed forms at the boundary from 36 starts. r²SCAN relaxed 5 of those forms, mostly the likeliest to be lowest. The perfect crystal, in a cell of 96 sites, was searched likewise. Throughout, the perfect crystal included, the guest replaces one Si atom. It may prefer another sort of site, which isn't compared here. A guest beside a vacancy wasn't tried, and a large one may lie lower there. Relaxations ran to 0.015 eV/Å, looser than the program's default, on 4 k-points with a Gaussian smearing of 0.25 eV. Each energy is a single point on 21 k-points, at a smearing of 0.15 eV, with a search for lower electronic states, extrapolated to no smearing. In those the program solves a few k-points and interpolates to the rest, which isn't its default, and the search's trials take a coarser mesh. The other cells' meshes are about as dense. The other methods are such single points on r²SCAN's lowest structures, scaled to their own volume of NiSi: PBEsol (360 eV, lengths × 0.9978) and RPBE (360 eV, lengths × 1.0162). Neighbours are an element's atoms up to 1.25 times as far as its nearest. A Bader charge is left out where the program warned that the basins are ill-defined. A segregation energy is a form's energy less that of the guest's lowest form in the perfect crystal, so a negative one means that the boundary binds it. Whether the guest would dissolve or precipitate isn't tested.", "known_errors": "In our tests on 6 cases in conducting compounds, twice the area moved the lowest segregation energy by 0.03 eV on average (3% of the mean size, and at most 0.05 eV), and the change in the work of separation by 0.02 eV on average (2% of the mean size, and at most 0.03 eV). Harder searches on other potentials found a form over 0.05 eV lower, in the bulk or at the boundary, in 1 of 20 random cases, and on the faces in 1 of 20. The wider cells were of NiAl, RuAl and TiN, the searches were in those, ZrN and TaN, and neither had a silicide or an antisite.", "lab_check": "Too few measurements could be compared to pass or fail our segregation energies in conducting compounds. Against the only one, a loosely measured free energy in NiAl, r²SCAN bound the guest too strongly, by 438% of the measured size.", "clean_boundary": {"method": "r²SCAN", "crystal": "MnP type", "disorientation_deg": 83.43, "energy_J_m2": 0.748, "excess_volume_A": 0.21, "work_of_separation_J_m2": 3.09, "roomiest_hole_radius_A": 2.15, "roomiest_hole_radius_in_the_bulk_A": 1.93, "repeat_in_coincidence_cells": 1, "found_by": "A search of 1,863 trials on interatomic potentials, ranked by the learned PET-MAD, varied the grains' slide, the boundary's number of atoms and its repeat, at the crystal's composition. r²SCAN relaxed the lowest candidates, and this is the lowest of those that ended soundly, or the simplest that ties with it."}, "in_the_perfect_crystal": [{"form": "in place of Si", "r²SCAN": {"site_without_the_guest": {"neighbours": "6 Ni at a mean 2.34 Å and 4 Si at a mean 2.91 Å", "Voronoi_volume_A3": 12.3}, "guest_to_neighbours_A": {"Ni": [2.19, 2.32, 2.33, 2.33, 2.36, 2.36], "Si": [2.75, 2.75, 3.17, 3.28, 3.31, 3.31, 3.35, 3.35, 3.37, 3.37]}, "guest_Voronoi_volume_A3": 12.4, "largest_move_of_the_host_A": 0.08, "guest_Bader_charge_e": -0.65}}], "at_the_boundary": [{"form": "in place of Si, 1.1 Å from the plane", "such_places_per_nm2": 5.25, "r²SCAN": {"site_without_the_guest": {"neighbours": "5 Ni at a mean 2.35 Å and 2 Si at a mean 2.41 Å", "Voronoi_volume_A3": 12.8}, "guest_to_neighbours_A": {"Si": [2.18, 2.72], "Ni": [2.21, 2.28, 2.32, 2.36, 2.55]}, "guest_Voronoi_volume_A3": 12.8, "largest_move_of_the_host_A": 0.1, "guest_Bader_charge_e": -0.99, "segregation_energy_eV": -0.56}}, {"form": "in place of Si, 1.6 Å from the plane", "such_places_per_nm2": 5.25, "r²SCAN": {"site_without_the_guest": {"neighbours": "6 Ni at a mean 2.35 Å and 3 Si at a mean 2.80 Å", "Voronoi_volume_A3": 12.5}, "guest_to_neighbours_A": {"Ni": [2.26, 2.27, 2.3, 2.36, 2.4, 2.41], "Si": [2.75, 2.83, 3.18, 3.3, 3.3, 3.37, 3.38, 3.4]}, "guest_Voronoi_volume_A3": 12.7, "largest_move_of_the_host_A": 0.17, "segregation_energy_eV": -0.48}}, {"form": "in place of Si, 1.3 Å from the plane (the roomiest site)", "such_places_per_nm2": 5.25, "r²SCAN": {"site_without_the_guest": {"neighbours": "5 Ni at a mean 2.31 Å and 6 Si at a mean 2.95 Å", "Voronoi_volume_A3": 13.1}, "guest_to_neighbours_A": {"Ni": [2.19, 2.25, 2.26, 2.31, 2.35], "Si": [2.67, 2.79, 2.8, 3.23, 3.27, 3.31, 3.33]}, "guest_Voronoi_volume_A3": 13.1, "largest_move_of_the_host_A": 0.1, "guest_Bader_charge_e": -0.65, "segregation_energy_eV": -0.31}}, {"form": "in place of Si, 1.3 Å from the plane", "such_places_per_nm2": 5.25, "r²SCAN": {"site_without_the_guest": {"neighbours": "6 Ni at a mean 2.35 Å and 3 Si at a mean 2.79 Å", "Voronoi_volume_A3": 12.5}, "guest_to_neighbours_A": {"Ni": [2.21, 2.25, 2.28, 2.36, 2.36, 2.45], "Si": [2.74, 2.8, 3.23, 3.28, 3.3, 3.35, 3.41]}, "guest_Voronoi_volume_A3": 12.6, "largest_move_of_the_host_A": 0.12, "guest_Bader_charge_e": -0.63, "segregation_energy_eV": -0.2}}, {"form": "in place of Si, 3.5 Å from the plane (the tightest site)", "such_places_per_nm2": 5.25, "r²SCAN": {"site_without_the_guest": {"neighbours": "6 Ni at a mean 2.32 Å and 6 Si at a mean 3.04 Å", "Voronoi_volume_A3": 12.1}, "guest_to_neighbours_A": {"Ni": [2.18, 2.22, 2.3, 2.3, 2.33, 2.42], "Si": [2.71, 2.81, 3.18, 3.24, 3.28, 3.3, 3.32, 3.36, 3.38]}, "guest_Voronoi_volume_A3": 12.1, "largest_move_of_the_host_A": 0.08, "guest_Bader_charge_e": -0.64, "segregation_energy_eV": -0.1}}], "lowest_form": {"segregation_energy_eV": {"r²SCAN": -0.56, "PBEsol": -0.55, "RPBE": -0.49}, "agreement": "The methods agree on the sign. In r²SCAN, PBEsol and RPBE the boundary binds the guest. They span 0.07 eV, or 13% of the largest."}, "cohesion": {"method": "The cell is parted at the weakest cut that was found for the clean boundary (others may be as weak) by 13 Å of vacuum, with a dipole correction, and relaxed. The change in the work of separation is the guest's energy on the faces less that in its lowest form at the boundary (Rice and Wang's measure), so a positive one strengthens it and a negative one embrittles it. This is ideal brittle parting, with no plasticity, and it matters only as far as the guest gathers there. r²SCAN relaxed 4 of the potential's forms on the faces.", "lab_check": "Too few measurements could be compared to pass or fail our changes to cohesion in conducting compounds. r²SCAN had the right sign for 0 of 2 guests that mechanical tests find to strengthen NiAl's boundaries, or for 2 of 2 with the guest left where the cut finds it. No other compound was checked.", "with_the_guest_in_its_lowest_form_on_or_just_under_either_face": {"form": "in place of Si, in the outermost plane of a face that ends in Ni", "r²SCAN": {"site_without_the_guest": {"neighbours": "6 Ni at a mean 2.30 Å and 2 Si at a mean 2.97 Å"}, "guest_off_that_site_A": 1.32, "guest_to_neighbours_A": {"Ni": [2.13, 2.22, 2.22, 2.25]}, "largest_move_of_the_host_A": 1.62, "guest_Bader_charge_e": -0.6, "change_in_work_function_eV": 0.08, "segregation_energy_eV": -2.36}, "change_in_work_of_separation_eV_per_guest": {"r²SCAN": -1.8, "PBEsol": -1.64, "RPBE": -1.65}, "at_this_coverage": {"r²SCAN": {"J_m2": -0.25, "percent_of_the_clean_work": -8.2}}, "agreement": "The methods agree on the sign. In r²SCAN, PBEsol and RPBE it lowers the work of separation of the boundary. They span 0.16 eV, or 9% of the largest."}, "with_the_guest_left_where_that_cut_finds_it": {"form": "1.1 Å beyond the outermost plane of a face that ends in Ni, with one Si site left empty on the other face", "r²SCAN": {"site_without_the_guest": {"neighbours": "4 Ni at a mean 2.30 Å and 1 Si at a mean 2.45 Å"}, "guest_to_neighbours_A": {"Ni": [2.14, 2.31], "Si": [2.28]}, "largest_move_of_the_host_A": 0.29, "guest_Bader_charge_e": -0.89, "change_in_work_function_eV": 0.24, "segregation_energy_eV": -1.94}, "change_in_work_of_separation_eV_per_guest": {"r²SCAN": -1.38, "PBEsol": -1.11, "RPBE": -1.46}, "at_this_coverage": {"r²SCAN": {"J_m2": -0.19, "percent_of_the_clean_work": -6.3}}, "agreement": "The methods agree on the sign. In r²SCAN, PBEsol and RPBE it lowers the work of this parting, which isn't the easiest. They span 0.35 eV, or 24% of the largest."}}, "structure": {"about": "The lowest form at the boundary, relaxed in r²SCAN, in Å, from the guest outwards. The boundary is normal to z.", "cell": [[10.385, 6.233, 0.0], [-7.94, 6.233, 0.0], [0.0, 0.0, 25.423]], "atoms": "S 0.00 0.00 0.00; Si 0.13 -0.05 2.18; Ni -1.39 0.95 -1.43; Ni 0.77 2.09 -0.50; Ni -0.43 -1.57 -1.65; Ni 1.75 -1.56 -0.19; Ni -2.29 -0.41 1.06; Si 2.58 0.60 -0.63; Si -2.13 -2.36 -0.25; Si 0.32 1.71 -2.80; Si 1.85 -1.26 -2.44; Si -1.51 2.95 -0.30; Si 0.35 -3.35 -0.28; Ni 1.80 -1.63 2.36; Ni 0.76 2.13 2.61; Si 2.50 0.58 2.70; Si -1.82 -0.59 -3.20; Si -3.65 0.59 -0.62; Ni 2.94 2.16 1.04; Ni -1.40 0.91 3.50; Si -2.11 -2.34 2.34; Ni 0.43 -0.31 -3.92; Ni -3.18 2.16 1.03; Ni 2.55 0.93 -2.94; Si -1.48 2.90 2.36; Ni 3.87 -0.38 1.06; Ni -0.44 -1.59 3.76; Si 0.35 -3.34 2.37; Ni -1.34 -4.10 1.05; Si -2.12 2.67 -2.84; Si 2.18 3.92 -0.26; Si -0.30 -3.52 -2.83; Si -3.64 0.59 2.70; Ni -2.55 -2.74 -2.62; Si 3.97 -2.29 -0.27; Ni -0.03 4.61 -0.26; Ni -4.32 -1.61 -0.26; Ni 1.72 3.48 -2.62; Ni -3.55 0.93 -2.96; Ni 4.74 0.92 -1.49; Si 2.19 3.92 2.35; Si 1.84 -1.25 4.56; Si -4.27 -1.23 -2.46; Si 0.32 1.69 4.86; Ni -0.03 4.61 2.34; Ni -4.32 -1.62 2.35; Si 4.02 -2.32 2.35; Ni 1.42 -2.80 -4.20; Ni 3.58 -2.77 -2.66; Si 4.27 -0.60 -3.22; Ni -0.42 3.44 -4.21; Ni -3.54 -4.12 -0.53; Si 4.63 2.89 -0.30; Si -0.30 1.44 -5.35; Si 0.01 5.00 -2.46; Si 3.97 2.68 -2.86; Si -1.82 -0.60 5.28; Si 2.15 0.44 -5.26; Ni 2.55 0.92 5.04; Ni -1.70 -0.32 -5.49; Ni -5.38 2.14 -0.51; Ni 4.70 0.91 3.53; Si 4.63 2.90 2.38; Si -1.79 -5.65 -0.62; Si -2.13 2.66 4.92; Si 0.01 -1.84 -5.70; Si -2.44 -2.49 -4.91; Ni -3.54 -4.12 2.60; Ni -2.55 -2.76 4.71; Ni 0.43 -0.31 6.03; Si -6.06 -0.07 -0.09; Si -0.30 -3.55 4.93; Ni 1.72 3.47 4.72; Ni 5.66 -1.58 -1.72; Ni -2.56 2.21 -5.13; Si 6.17 -0.08 -0.09; Ni -3.55 0.92 5.04; Ni -1.70 -5.29 -2.96; Ni -5.37 2.12 2.60; Si -4.27 -1.24 4.55; Si -6.05 -0.08 2.18; Si 1.84 3.74 -4.92; Ni 3.56 -2.77 4.72; Si -1.80 -5.66 2.70; Si 6.17 -0.08 2.17; Ni -0.73 -4.01 -5.12; Si -3.96 0.44 -5.27; Ni 3.55 2.21 -5.14; Si -5.78 1.70 -2.78; Si 3.68 -2.49 -4.94; Si 0.01 4.99 4.55; Si 4.28 -0.60 5.29; Si 3.97 2.67 4.93; Ni -4.70 -2.79 -4.21; Ni -5.69 -0.30 -3.95; Ni -6.54 -1.59 -1.71; Ni 2.27 -1.55 -6.43; Ni 5.68 -1.60 3.80; Ni 1.41 -2.81 6.29; Ni 4.41 -0.32 -5.50; Ni -0.42 3.43 6.28; Ni 1.42 2.19 -6.68; Si 6.45 1.71 -2.80; Si -1.82 4.38 -5.72; Ni -1.71 -5.31 5.04; Si -0.31 1.44 7.44; Ni 6.53 -0.30 -3.95; Ni -3.84 -1.55 -6.43; Si 2.15 0.44 7.35; Ni -7.51 0.93 -1.46; Ni -6.54 -1.59 3.81; Si -5.78 1.69 4.86; Ni -0.71 0.95 -7.67; Ni -1.70 -0.33 7.57; Si -2.44 -2.50 7.00; Ni 0.44 4.69 -6.42; Ni -2.56 2.20 7.22; Si 1.52 0.19 -7.86; Si 0.01 -1.86 7.80; Si 5.80 1.45 -5.36; Si -2.12 -0.79 -7.78; Si 1.84 3.73 7.00; Ni 0.13 -1.59 -7.99; Si -2.43 2.48 -7.42; Si 6.44 1.69 4.86; Si 3.67 -2.50 7.00; Ni -0.73 -4.03 7.21; Ni -5.68 -0.31 6.04; Ni -2.85 -4.04 -6.68; Si -0.60 -3.75 -7.42; Ni -4.70 -2.81 6.29; Ni 3.55 2.20 7.22; Ni -7.51 0.92 3.54; Si -3.96 0.44 7.36; Ni -8.35 -0.39 1.05; Ni -4.69 2.19 -6.69; Si -6.41 1.45 -5.36; Si -6.10 -1.85 -5.72; Si -7.94 -0.60 -3.21; Si 3.68 2.48 -7.42; Si 0.01 3.12 -8.16; Ni 4.41 -0.33 7.58; Si 3.99 -0.79 -7.79; Ni 6.54 -0.31 6.04; Si 1.84 -3.11 -8.17; Ni 2.27 -1.55 8.51; Si -4.59 0.19 -7.86; Si -1.83 4.37 7.80; Ni 1.42 2.18 8.76; Ni 5.40 0.95 -7.67; Ni -3.84 -1.55 8.51; Ni -1.99 -2.76 -8.91; Si 5.80 1.44 7.44; Ni -7.81 -0.32 -5.49; Si -7.94 -0.60 5.29; Ni -2.85 0.96 -9.18; Ni 0.43 4.68 8.51; Si -4.27 -3.11 -8.17; Si 2.15 5.44 -7.78; Ni 3.26 0.96 -9.18; Si 8.26 0.45 -5.27; Ni -0.71 0.95 9.75; Ni 2.28 3.47 -8.91; Si -6.41 1.44 7.44; Si 1.52 0.19 9.94; Ni -2.86 -4.04 8.76; Si -6.10 -1.86 7.80; Ni -5.98 -1.59 -8.00; Si -2.12 -0.79 9.86; Si -2.43 2.48 9.50; Si -0.63 1.29 -10.02; Ni -4.69 2.19 8.76; Ni 1.11 -0.25 -10.12; Ni 4.11 -2.76 -8.91; Ni 0.13 -1.60 10.08; Si -0.60 -3.76 9.50; Ni 6.24 -1.59 -8.00; Ni -6.82 0.95 -7.67; Si 3.67 2.48 9.51; Si -0.33 -2.05 -10.37; Ni -1.02 -5.28 -9.18; Si 3.98 -0.79 9.87; Si 0.01 3.12 10.25; Si -2.78 -1.03 -10.34; Si 1.78 1.95 -10.54; Si 1.84 -3.12 10.25; Ni -7.81 -0.33 7.58; Ni 1.88 -2.74 -10.37; Si 3.33 -1.03 -10.34; Ni 0.05 3.49 -10.37; Si -4.59 0.19 9.94; Si 7.63 0.19 -7.86; Si 8.26 0.44 7.36; Ni 5.40 0.95 9.75; Ni -5.00 -0.25 -10.12; Si -2.16 4.19 -10.37; Si 2.15 5.44 9.86; Si 5.48 1.29 -10.02; Ni -1.99 -2.76 11.00; Ni -4.22 -2.74 -10.37; Si -4.27 -3.11 10.25; Si -4.33 1.95 -10.54; Si -2.49 -4.28 -10.54; Ni -2.85 0.95 11.26; Si 1.50 5.21 -10.34; Ni -1.09 -0.28 -11.67; Ni 2.28 3.47 11.00; Ni 3.26 0.96 11.27; Ni -5.98 -1.60 10.08; Ni -6.82 0.95 9.75; Ni 6.24 -1.60 10.08; Ni -2.03 2.26 -11.67; Ni 4.11 -2.76 11.00; Si -6.74 1.29 -10.02; Si -0.63 1.29 12.10; Ni 1.11 -0.25 12.20; Ni -0.19 -3.98 -11.67; Si -6.44 -2.05 -10.37; Ni 7.21 -0.25 -10.12; Ni -1.02 -5.28 11.27; Si 7.63 0.19 9.94; Ni 4.08 2.26 -11.67; Si -0.33 -2.05 12.45; Ni 5.02 -0.28 -11.67; Si -2.78 -1.03 12.42; Ni 1.88 -2.74 12.45; Si 1.78 1.95 12.62; Si 3.33 -1.03 12.42; Ni 0.05 3.49 12.45; Ni -5.00 -0.25 12.20; Si -2.16 4.19 12.45; Si 5.48 1.29 12.10; Ni -4.22 -2.74 12.45; Si -4.33 1.95 12.62; Si 1.50 5.21 12.42; Si -2.49 -4.28 12.62; Ni -7.20 -0.28 -11.67; Si -6.74 1.29 12.10; Si -6.44 -2.05 12.45; Ni 7.21 -0.25 12.20"}, "run_times": ["relaxations with the learned potential PET-MAD, which propose the guest's sites, 3 runs (96 to 240 atoms): 58 to 417 s each on 16 vCPUs (AMD EPYC).", "r²SCAN relaxation, 2 runs (96 atoms): 98 to 124 s each on 8 vCPUs (AMD EPYC).", "r²SCAN single point, with a search for lower electronic states, in the DFT code, 2 runs (96 atoms): 336 to 440 s each on 8 vCPUs (AMD EPYC).", "PBEsol stresses of the perfect crystal, for its lattice, in the DFT code (8 atoms): 54 s on 16 vCPUs (AMD EPYC).", "PBEsol single point, with a search for lower electronic states, in the DFT code, 2 runs (96 atoms): 165 to 244 s each on 8 vCPUs (AMD EPYC).", "RPBE stresses of the perfect crystal, for its lattice, in the DFT code (8 atoms): 49 s on 16 vCPUs (AMD EPYC).", "RPBE single point, with a search for lower electronic states, in the DFT code, 2 runs (96 atoms): 156 to 219 s each on 8 vCPUs (AMD EPYC).", "r²SCAN relaxation, 8 runs (240 atoms): 13 to 35 s each on one H200.", "r²SCAN relaxation, 6 runs (240 atoms): 248 to 345 s each on 16 vCPUs (AMD EPYC).", "r²SCAN single point, with a search for lower electronic states, in the DFT code (240 atoms): 59 s on one H100.", "r²SCAN single point, with a search for lower electronic states, in the DFT code, 6 runs (240 atoms): 56 to 109 s each on one H200.", "r²SCAN single point, with a search for lower electronic states, in the DFT code, 2 runs (240 atoms): 727 to 732 s each on 32 vCPUs (AMD EPYC).", "PBEsol single point, with a search for lower electronic states, in the DFT code, 5 runs (240 atoms): 30 to 40 s each on one H200.", "RPBE single point, with a search for lower electronic states, in the DFT code, 5 runs (240 atoms): 29 to 45 s each on one H200."]}